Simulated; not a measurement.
{"formula": "CsBiGeS4", "space_group": "P2_1/c", "property": "the gap in a hybrid whose exact exchange follows the crystal's screening at every distance", "method": {"name": "a range-separated dielectric-dependent hybrid, starting from the crystal as relaxed in r²SCAN+rVV10", "program": "dft", "run_in": "DD-RSH-CAM with spin–orbit coupling", "in_general": "DD-RSH-CAM (Chen et al., 2018, Phys. Rev. Materials 2, 073803) has full exact exchange at short range, and at long range a share 1/ε∞, by r²SCAN. Elements beyond Ni bring spin–orbit coupling, except beside some lanthanides. Zero-point motion is omitted. On 37 semiconductors without O or Cu, at measured cells, its mean error was 0.16 eV, and plain HSE06's 0.22. Many oxides' gaps are 0.5 to 1 eV too wide. The DFT code gives the permittivity, the screening and the levels. Our own scripts fit the range, and find the band edges, taking levels between the k-mesh's points from a like hybrid of shorter range."}, "structure": {"cell": {"a": 6.543, "b": 6.847, "c": 18.995, "beta": 111.41}, "sites": [["Cs", "4e", 0.2103, 0.2523, 0.4667], ["Bi", "4e", 0.3166, 0.7054, 0.2766], ["Ge", "4e", 0.1228, 0.2267, 0.6621], ["S", "4e", 0.1471, 0.1689, 0.7806], ["S", "4e", 0.2267, 0.7547, 0.4096], ["S", "4e", 0.3127, 0.5157, 0.1402], ["S", "4e", 0.3007, 0.008, 0.1496]], "relaxed_in": "r²SCAN+rVV10", "starting_structure": "a measured one from the Crystallography Open Database"}, "values": {"band_gap_by_DD-RSH-CAM_in_eV": 2.69, "excess_of_the_least_direct_gap_over_the_band_gap_by_DD-RSH-CAM_in_eV": 0.22, "electronic_permittivity_by_r²SCAN": 5.64, "inverse_range_of_the_screening_in_Å⁻¹": 1.19}, "notes_on_the_results": {"notes": ["The DFT code calculated the crystal as relaxed in r²SCAN+rVV10, with no atom moved, and made its orbitals self-consistent in the dielectric-dependent hybrid DD-RSH-CAM. Here its share of exact exchange falls from 100% at short range to 17.7% at long range, and the rest is PBE's. The share is half way down when two electrons are 0.40 Å apart.", "The share at long range is the inverse of the electronic permittivity, which by perturbation theory in r²SCAN is 5.64, the mean of the principal values 4.33, 6.11 and 6.48.", "The inverse range, μ = 1.19 Å⁻¹, is fitted to the screening, as calculated at 1804 wavevectors in the random-phase approximation on r²SCAN's bands.", "Band gap in DD-RSH-CAM, with spin–orbit coupling: 2.69 eV, indirect, from a point near k = (0.21, 0.17, 0.25) to the zone-boundary point k = (0.5, 0, −1). The least direct gap is 2.90 eV, at the zone-boundary point k = (0.5, 0, −1). Without the coupling the band gap is 3.07 eV. The change that the coupling makes was found on a coarser k-mesh. Here k is in the reciprocal axes of the conventional cell."]}, "run_times": {"this_calculation": ["r²SCAN DFPT permittivity and Born charges with their ground state (28 atoms, 18 k-points, further k-points of its own for the field's response): 2.4 min on 16 vCPUs (AMD EPYC).", "RPA@r²SCAN dielectric matrix at one q-point with its ground state (28 atoms, 2 k-points, 3,305 empty bands, 100 eV screening cutoff): 5.0 min on 16 vCPUs (AMD EPYC).", "DD-RSH-CAM single point, 2 runs (28 atoms): 92 s (9 k-points) and 3.0 min (12 k-points) on 32 vCPUs (Intel Xeon).", "DD-RSH-CAM's screened stand-in single point with band energies, 2 runs (28 atoms): 3.2 min (12 k-points, bands at 7 k-points) and 4.5 min (9 k-points, bands at 8 k-points) on 32 vCPUs (AMD EPYC).", "r²SCAN+SOC single point with band energies (28 atoms, 12 k-points, with a search for the band edges over many further k-points): 34 s on 16 vCPUs (Intel Xeon).", "DD-RSH-CAM+SOC single point (28 atoms, 9 k-points): 14 min on 32 vCPUs (Intel Xeon).", "DD-RSH-CAM's screened stand-in+SOC single point with band energies (28 atoms, 9 k-points, bands at 2 k-points): 88 min on 8 vCPUs (AMD EPYC).", "Together these used 28 vCPU-hours."]}}